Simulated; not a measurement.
{"formula": "CaSb3", "space_group": "P-1", "property": "plasma frequency and Fermi velocity", "method": {"name": "r²SCAN+rVV10", "program": "The DFT code and BoltzTraP2 26.3.1", "known_error": "In our tests on 28 metals, its plasma frequencies missed the measured ones by 13% in the median and were mostly too high, most of all in the magnets Fe and FeSn, at 1.7 and 2.6 times the measured."}, "notes": ["The sums over the Fermi surface are at 300 K, without spin–orbit coupling. The plasma frequency is Drude's, unscreened. All electrons are taken to have one mean free path λ, which isn't calculated. Correlations that make electrons heavier are left out."], "caution": "Some of these results are doubtful; see the notes after them.", "structure": {"cell": {"a": 6.346, "b": 6.401, "c": 6.418, "alpha": 81.65, "beta": 70.11, "gamma": 77.24}, "sites": [["Ca", "2i", 0.1638, 0.1987, 0.0858], ["Sb", "2i", 0.2582, 0.0779, 0.5622], ["Sb", "2i", 0.264, 0.5262, 0.5307], ["Sb", "2i", 0.3067, 0.6666, 0.0788]], "relaxed_in": "r²SCAN+rVV10", "starting_structure": "a calculated one, made by putting other elements into a structure from the Materials Project or the Crystallography Open Database and relaxing it with the learned potential PET-OMat"}, "values": {"plasma_frequency_eV": 0.63, "rms_fermi_velocity_1e5_m_per_s": 3.14, "resistivity_times_mean_free_path_1e-16_ohm_m2": 447, "lowest_plasma_frequency_eV": 0.38, "highest_plasma_frequency_eV": 0.86, "resistivity_times_mean_free_path_along_best_axis_1e-16_ohm_m2": 269, "resistivity_times_mean_free_path_along_worst_axis_1e-16_ohm_m2": null}, "ground_state": {"method": "r²SCAN+rVV10", "program": "dft", "energy_above_hull_meV_per_atom": 15, "magnetic_order": "none"}, "notes_on_the_results": {"notes": ["The plasma frequency is 0.86 eV at 20° from the normal to the bc plane, 0.56 at 13° from c and 0.38 at 21° from b, with a root mean square of 0.63. On their own k-mesh, these sums have 0.046 states per eV and atom at the Fermi level.", "The resistivity times λ is 269 × 10⁻¹⁶ Ω m² at 21° from [1−10], 496 at 6° from the normal to the ab plane and 1000 at 19° from b, with a harmonic mean of 447. A product of over 999 isn't given as a value, since it is only rough, and the k-mesh's noise can make it far too low.", "A check of the slopes at some points suggests that the interpolation makes the plasma frequency about 4% too low.", "In this method it has few carriers, whose number rests on a slight overlap of the bands, so these figures are only rough.", "The remaining notes are on the crystal's structure and ground state.", "Learned potentials relaxed some other structures of this formula and put them higher, and DFT didn't calculate them, so one may still be lower.", "The ground state's bands, in r²SCAN+rVV10, touch or overlap only slightly, and that functional can close a real gap."]}, "run_times": {"this_property": ["r²SCAN+rVV10 single point with band energies, 13 runs (8 atoms, 210 k-points): from 17 s (bands at 320 k-points) to 3.4 min (bands at 2,785 k-points) on 16 vCPUs, summing to 16 min.", "BoltzTraP2, band interpolation and Boltzmann transport, 3 runs (8 atoms, 3 bands): from 2 s (190 irreducible k-points) to 6 s (1,406 irreducible k-points) on 4 vCPUs (AMD EPYC), summing to 10 s.", "BoltzTraP2, band interpolation and Boltzmann transport, 2 runs (8 atoms, 3 bands): 35 s (3,928 irreducible k-points) and 5.0 min (11,138 irreducible k-points) on 32 vCPUs (AMD EPYC).", "Together these used 7.1 vCPU-hours."]}}